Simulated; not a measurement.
{"formula": "Sr2CrN3", "space_group": "P-1", "property": "large polarons", "method": {"name": "r²SCAN, by Fröhlich's model and Feynman's solution of it, from the band masses, the Born charges and the vibrations at Γ", "program": "dft", "known_error": "In our tests on six simple semiconductors and halides, the electrons' coupling lay within 20% of the value that follows from measurements in five (listed by Devreese, arXiv:cond-mat/0004497) and was half of it in CuCl (whose measured phonon we took from memory), and holes, edges of d or f bands and compounds of Pb, Bi or Po weren't tested."}, "notes": ["Masses are in electron masses, at the polar phonons' energy from each band edge, and α is the Fröhlich coupling. The model leaves out short-range forces, which can trap a carrier whatever its α.", "Here k is in the reciprocal vectors of the cell that is given."], "caution": "Some of these results are doubtful; see the notes after them.", "structure": {"cell": {"a": 5.716, "b": 5.952, "c": 6.644, "alpha": 72.94, "beta": 67.99, "gamma": 64.38}, "sites": [["Sr", "2i", 0.0839, 0.1851, 0.1699], ["Sr", "2i", 0.3416, 0.557, 0.3032], ["Cr", "2i", 0.3617, 0.0575, 0.6819], ["N", "2i", 0.1327, 0.3542, 0.7372], ["N", "2i", 0.3089, 0.9163, 0.4923], ["N", "2i", 0.4003, 0.8377, 0.909]], "relaxed_in": "r²SCAN", "starting_structure": "a measured one from the Crystallography Open Database"}, "values": {"electron_frohlich_coupling": 2.26, "electron_polaron_binding_meV": 105, "electron_polaron_mass_m_e": 2.3, "hole_frohlich_coupling": null, "hole_polaron_binding_meV": null, "hole_polaron_mass_m_e": null, "mean_longitudinal_polar_phonon_meV": 45}, "ground_state": {"method": "r²SCAN", "program": "dft", "energy_above_hull_meV_per_atom": 0, "magnetic_order": "none"}, "notes_on_the_results": {"notes": ["ε∞ is 6.24 and ε₀ is 15.6, and 1/ε∞ − 1/ε₀, as a mean over directions, is 0.0973. The longitudinal polar modes that screen most lie between 30 and 108 meV. One mean stands for them only roughly.", "Electrons, at a point near k = (0.05, −0.19, 0.15): the conductivity mass is 1.4, and α uses ⟨√m⟩² = 1.6. Summed over the polar modes, α is 2.26, and with a mean phonon of 45 meV the length √(ħ/2mω) is 7.3 Å. The polaron is bound by 105 meV, and its mass is 2.3. With the band's anisotropy, the coupling is taken to add to the polaron's mass as α = 2.51 would in a round band. By direction and band, the masses run from about 0.75 to 3.5 or more, so one mass stands for them only roughly.", "Holes, at a point near k = (0.17, 0.4, −0.06): the conductivity mass is 2.3, and α uses ⟨√m⟩² = 2.5. Summed over the polar modes, α is 2.79, and with a mean phonon of 45 meV the length √(ħ/2mω) is 5.8 Å. The polaron is bound by 130 meV, and its mass is 4.4. So heavy a carrier, with so short a length, may really be a small polaron, which this model doesn't describe. None of these numbers for the holes counts as a value, since in r²SCAN another valley at a point near k = (0.42, −0.2, 0.4), or a flat stretch of the band, lies within 0.05 eV of their edge, and the model leaves that out.", "With so narrow a calculated gap, ε∞ and a light band's mass can be far off, and the polarons' values with them.", "The remaining notes are on the crystal's structure and ground state.", "At its size, the gap in r²SCAN is typically 20 to 40% too narrow, by our tests, and can be under half the real one."]}, "run_times": {"this_property": ["r²SCAN DFPT Γ-point phonons, permittivity and Born charges with their ground state (12 atoms, 120 k-points, 120-point k-mesh for the density and further k-points of its own for the field's response): 59 s on 16 vCPUs (AMD EPYC).", "r²SCAN single point with band energies, 4 runs (12 atoms, 120 k-points): from 7 s (bands at 30 k-points) to 10 s (bands at 393 k-points) on 16 vCPUs (AMD EPYC), summing to 32 s.", "r²SCAN single point with band energies, 2 runs (12 atoms, 120 k-points, bands at 1 k-point): 14 to 20 s each on 4 vCPUs (AMD EPYC).", "Together these used 27 vCPU-minutes."]}}